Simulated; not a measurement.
{"formula": "HfMoCo4", "space_group": "F-43m", "property": "relaxed structure and formation energy", "method": {"name": "r²SCAN", "program": "dft", "known_error": "On magnetic metals in our tests, it missed measured formation enthalpies by 0.08 eV per atom and volumes by 2% on average. Its competing phases and elements may have used any of our builds. Put on one zero, their energies agreed within 0.13 meV per atom in nine of ten, but about one magnetic run in fifty ended in another state."}, "notes": ["A learned potential took the relaxation's first steps, and DFT finished it. No distortion of lower symmetry was looked for, except any that an order of spins or orbitals brings, so the crystal may be unstable against one.", "The values with spin–orbit coupling rest on a further run, with no atom moved and the spins started along c. All the others leave it out.", "The hull is built from a list of measured and predicted phases of these elements, in the same method. Most of those were relaxed by a learned potential and then loosely by DFT, which in a few left the potential's cell as it was.", "In our tests the cohesive energies of 22 transition metals missed by 0.4 eV per atom on average, and a compound carries its elements' errors in proportion.", "The states at the Fermi level are averaged over about 0.1 eV.", "The formation energy is relative to hcp Hf, bcc Mo and ferromagnetic fcc Co (lower in r²SCAN than its usual form).", "Our list of phases has no other structure of this formula, so none was compared.", "r²SCAN puts the magnetic metals Cr, Fe and Co too low in energy beside many of their compounds, so one that has been made can seem unstable, most of all where that element is among its competing phases. In our tests, the formation energies of CoSb, Co₂P, Zr₂Co, HfCo₂, FeGe, FeSi and Cr₃Si lay about 0.1 to 0.2 eV per atom above measured ones, but those of Pt's alloys with Cr or Fe (CrPt₃, FePt, FePt₃ and Fe₃Pt) lay about as far below.", "r²SCAN can give a metal moments that are too large, or that the real one lacks, and can choose the wrong order."], "values": {"formation_energy_eV_per_atom": -0.077, "energy_above_hull_meV_per_atom": 93, "cohesive_energy_eV_per_atom": 5.23, "band_gap_eV": 0.0, "states_at_fermi_level_per_eV_per_atom": 0.91, "unenhanced_sommerfeld_coefficient_mJ_per_K2_per_mol_of_atoms": 2.14, "density_g_per_cm3": 10.78, "volume_Å3_per_atom": 13.1, "magnetic_order": "ferromagnetic", "kind_of_order_is_decided_in_this_method": true, "net_moment_μB_per_formula_unit": 7.48, "formation_energy_with_spin_orbit_eV_per_atom": -0.08, "band_gap_with_spin_orbit_eV": 0.0, "states_at_fermi_level_with_spin_orbit_per_eV_per_atom": 0.89, "dimensions_of_bonding": 3, "is_polar": false, "nearest_neighbours_Å": {"Co–Co": 2.4, "Hf–Co": 2.82, "Mo–Co": 2.82}, "neighbours": {"Hf": "12 Co at 2.82 Å and 4 Mo at 2.94 Å", "Mo": "12 Co at 2.82 Å and 4 Hf at 2.94 Å", "Co": "6 Co (3 at 2.40 and 3 at 2.41 Å), 3 Mo at 2.82 Å and 3 Hf at 2.82 Å [icosahedron]"}, "lowest_mixture_of_other_formulas": [{"formula": "Hf6Co23", "space_group": "Fm-3m", "share_of_atoms": 0.806, "formation_energy_eV_per_atom": -0.211, "structure_is_from": "the Materials Project"}, {"formula": "Mo", "share_of_atoms": 0.167}, {"formula": "Co", "share_of_atoms": 0.028}], "energy_above_that_mixture_meV_per_atom": 93}, "structure": {"cell": {"a": 6.8}, "sites": [["Hf", "4a", 0, 0, 0], ["Mo", "4c", 0.25, 0.25, 0.25], ["Co", "16e", 0.6247, 0.6247, 0.6247]], "relaxed_in": "r²SCAN", "before_relaxation": {"source": "a calculated one from the Alexandria database", "space_group": "F-43m", "cell": {"a": 6.745}, "sites": [["Hf", "4a", 0, 0, 0], ["Mo", "4c", 0.25, 0.25, 0.25], ["Co", "16e", 0.625, 0.625, 0.625]]}}, "run_times": {"relaxation_and_ground_state": ["The learned potential PET-OMat, first guess at the structure, which DFT may not use (6 atoms): 8 s on 4 vCPUs (AMD EPYC).", "r²SCAN single point, 12 runs: from 9 s (6 atoms, 5×5×5 k-mesh, spin-polarised) to 71 s (12 atoms, 216 k-points, spin-polarised, light settings) on 4 vCPUs (Intel Xeon), summing to 6.3 min.", "r²SCAN single point, 3 runs (12 atoms, spin-polarised): from 12 s to 28 s (both of those: 216 k-points, light settings) on 16 vCPUs, summing to 53 s.", "r²SCAN relaxation (6 atoms, 8×8×8 k-mesh, spin-polarised, 6 steps): 28 s on 4 vCPUs (AMD EPYC).", "r²SCAN relaxation, 2 runs (spin-polarised): 14 s (6 atoms, 8×8×8 k-mesh, 7 steps) and 23 s (12 atoms, 256 k-points, 10 steps) on 16 vCPUs (AMD EPYC).", "r²SCAN single point with band energies (6 atoms, 10×10×10 k-mesh, bands at 108 k-points, spin-polarised): 38 s on 4 vCPUs (Intel Xeon).", "r²SCAN single point with density of states (6 atoms, 6×6×6 k-mesh, 12×12×12 k-mesh for the density of states, spin-polarised): 18 s on 4 vCPUs (Intel Xeon).", "r²SCAN+SOC single point with density of states (6 atoms, 6×6×6 k-mesh, 12×12×12 k-mesh for the density of states): 34 s on 16 vCPUs (Intel Xeon).", "Together these used 64 vCPU-minutes."]}}